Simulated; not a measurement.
{"material": "amorphous Ga₃₉Sn₃₉Zn₂₂ oxide", "nominal_atomic_percent": {"Ga": 15.09, "O": 61.32, "Sn": 15.09, "Zn": 8.51}, "how_its_cells_were_made": "The learned potential PET-MAD-S 1.6 cooled 6 melts of about 100 atoms (starting temperature 3300 to 3500 K) at 73 to 78 K/ps, with its pressure corrected to DFT's, to 45% of their starting temperature, and then to 300 K in a few ps. VASP, in r²SCAN+rVV10 without spin, then relaxed each glass's atoms and volume at 0 K. Springs kept the hot anions from pairing. So fast a quench leaves more disorder than a real glass has, and the composition may really crystallise or unmix.", "cell": "Number 5 of 6. One cell's values scatter about the glass's.", "atoms_in_the_cell": {"Ga": 16, "O": 62, "Sn": 15, "Zn": 8}, "structure": {"method": "A learned potential's quench, last relaxed in r²SCAN+rVV10 by our DFT code.", "cubic_cell_side_angstrom": 10.725, "positions_angstrom": {"Ga": [[2.35, 5.2, 4.27], [4.25, 4.44, 1.96], [9.11, 6.6, 4.13], [3.04, 9.54, 3.68], [0.13, 5.04, 10.05], [10.26, 7.05, 7.21], [4.1, 1.98, 6.53], [8.45, 3.44, 8.66], [7.79, 8.95, 7.35], [7.97, 9.9, 10.4], [0.25, 9.12, 2.86], [1.9, 10.34, 0.44], [6.33, 3.67, 6.01], [9.61, 7.08, 1.03], [9.42, 4.25, 5.75], [4.1, 6.37, 6.66]], "O": [[1.15, 8.82, 1.34], [4.15, 0.36, 7.53], [8.41, 8.12, 0.05], [1.35, 3.62, 4.34], [0.04, 0.63, 7.14], [7.48, 0.67, 3.84], [6.4, 0.1, 10.66], [0.12, 2.03, 2.61], [5.8, 3.71, 1.28], [2.84, 3.18, 1.91], [3.77, 2.22, 4.54], [9.73, 7.7, 2.79], [6.25, 5.94, 2.52], [10.54, 3.99, 0.86], [6.0, 8.65, 8.18], [9.99, 6.07, 5.64], [6.7, 9.63, 5.95], [9.21, 5.0, 9.23], [6.9, 3.05, 9.54], [7.5, 7.38, 4.51], [7.97, 3.94, 6.89], [8.22, 2.48, 1.66], [5.18, 0.96, 2.15], [4.07, 5.22, 3.66], [9.47, 0.12, 0.32], [3.77, 5.52, 8.39], [4.3, 10.31, 4.76], [0.66, 8.51, 7.01], [0.1, 3.94, 7.05], [4.45, 7.71, 5.28], [9.65, 2.18, 9.36], [1.41, 8.85, 4.3], [9.07, 4.79, 3.63], [6.57, 3.45, 4.03], [1.09, 9.78, 9.5], [2.9, 7.8, 10.17], [0.79, 6.27, 8.36], [8.55, 10.13, 8.62], [8.58, 7.36, 7.85], [9.65, 2.5, 5.2], [4.2, 2.55, 9.96], [1.44, 6.02, 2.87], [2.5, 5.65, 6.04], [1.58, 4.02, 9.56], [2.44, 2.73, 7.06], [3.61, 8.02, 7.62], [5.0, 3.47, 7.36], [5.61, 8.21, 0.25], [6.71, 9.02, 2.52], [9.82, 10.26, 3.7], [2.35, 0.12, 2.46], [1.39, 0.79, 4.97], [1.12, 1.31, 0.03], [8.29, 5.77, 1.07], [6.06, 5.93, 9.47], [3.7, 10.41, 0.05], [0.47, 6.56, 0.33], [3.76, 8.42, 2.37], [9.11, 9.1, 5.8], [5.7, 5.52, 5.97], [3.65, 5.65, 0.75], [5.93, 1.77, 5.93]], "Sn": [[10.03, 2.07, 0.74], [5.65, 1.5, 4.0], [4.71, 7.47, 9.38], [0.72, 2.28, 6.11], [2.13, 1.91, 3.31], [0.22, 9.9, 5.66], [5.13, 9.81, 1.38], [5.21, 4.1, 9.23], [10.36, 0.28, 9.07], [7.49, 4.3, 2.3], [1.93, 4.66, 7.74], [2.34, 7.06, 1.25], [4.81, 9.42, 6.56], [7.79, 9.47, 4.22], [5.63, 6.52, 4.25]], "Zn": [[2.44, 2.78, 0.03], [1.75, 8.15, 8.62], [7.94, 6.45, 9.44], [4.55, 0.7, 9.38], [0.22, 4.31, 2.7], [6.44, 1.96, 0.62], [9.18, 1.54, 3.6], [6.9, 7.33, 1.35]]}}, "density": {"method": "The volume that VASP's r²SCAN+rVV10 gave after the learned potential's quench.", "known_error": "It was 4% from the measured density (root mean square) in 45 oxide glasses and dense films.", "g_per_cm3": 5.94}, "thermal_conductivity": {"method": "Calculated by the harmonic theory of Allen and Feldman, in r²SCAN+rVV10 without spin, by our plane-wave PAW DFT code. That relaxed the cell's atoms again at its volume, to 0.003 eV/Å, and found its force constants by perturbation theory, at 500 eV and Γ. They were interpolated to 4×4×4 wavevectors, with the long-ranged forces of the Born charges. A mode's diffusivity sums its couplings to the others by the heat flux, and we gave that sum's delta function a Gaussian's standard deviation of 1 meV, which is four spacings of the lower half of the modes. The modes have Bose–Einstein statistics, and the structure is frozen at every temperature. Anharmonicity, the long free paths of sound waves, any electrons' heat and a film's interfaces are left out.", "known_error": "It usually reads low, and it failed its check on films. For about 55 bulk oxide glasses at room temperature, it gave a median 0.8 of the measured value, and 0.65 to 1.1 for eight in ten. About a quarter of those were measured as diffusivities, which we multiplied by our own heat capacities. For 19 oxide and nitride films the median was 0.8 too, but that range was 0.5 to 1.6, and it predicted the changes between one laboratory's films no better than assuming none. In–Zn and In–Ga–Zn oxides read 0.45 to 0.75, and no oxide of Hf or Zr could be checked. Other temperatures are nearly unchecked, and the cold values can be much lower still, as Si₃N₄'s was at 100 K.", "at_300_k_w_per_m_k": 0.848, "along_x_y_and_z_at_300_k_w_per_m_k": [0.836, 0.84, 0.869], "by_temperature_w_per_m_k": {"100 K": 0.47, "150 K": 0.625, "200 K": 0.728, "250 K": 0.799, "300 K": 0.848, "400 K": 0.909, "500 K": 0.943, "600 K": 0.963}}, "dielectric_response": {"method": "Perturbation theory in r²SCAN+rVV10 by our DFT code, on a shifted 2×2×2 mesh, with the ions' part from the harmonic modes at Γ. One soft mode can dominate that part in a cell.", "known_error": "These weren't themselves checked against measurements. In 356 oxide cells both constants were a median 2% above those of a method in VASP, whose static constant erred by about 25% against measured oxides. That one was 1.6 to 1.8 times too high for five of nine films with much La or Zr, and only 0.4 to 0.6 of the four highest measured constants, those of Nb₂O₅, SrTa₂O₆, LaLuO₃ and a bismuth borate.", "electronic_dielectric_constant": 3.99, "static_dielectric_constant": 13.0, "mean_born_charges_e": {"Ga": 2.98, "O": -2.04, "Sn": 4.04, "Zn": 2.25}}, "run_times": ["r²SCAN+rVV10 relaxation, perturbation theory with a field and Allen–Feldman sums in our DFT code (101 atoms): 581 s on 16 vCPUs (AMD EPYC)."]}